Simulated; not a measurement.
{"formula": "BaCa(CO3)2", "space_group": "P2_1/m", "property": "electric field gradients and quadrupole couplings", "method": {"name": "r²SCAN", "program": "dft", "known_error": "In our tests on 74 crystals, 83 quadrupole couplings of various elements lay typically 10% from the measured ones, and within 25% four times in five, though small ones can be far off."}, "notes": ["The gradients are for atoms at rest. Vzz is the tensor's principal value of largest size. A coupling is the size of eQVzz/h, for the isotope's tabulated quadrupole moment Q (Stone, IAEA, INDC(NDS)-0833, 2021). A site's number counts its element's sites in the structure's order.", "The remaining notes are on the crystal's structure and ground state.", "The gap in r²SCAN is typically 20 to 30% too narrow, by our tests."], "caution": "Some of these results are doubtful; see the notes after them.", "structure": {"cell": {"a": 6.54, "b": 5.248, "c": 8.093, "beta": 106.2}, "sites": [["Ba", "2e", 0.2102, 0.25, 0.3518], ["Ca", "2e", 0.3038, 0.25, 0.8767], ["C", "2e", 0.7478, 0.25, 0.399], ["C", "2e", 0.7531, 0.25, 0.8854], ["O", "2e", 0.64, 0.25, 0.5086], ["O", "2e", 0.9374, 0.25, 0.8638], ["O", "4f", 0.1923, 0.5382, 0.6538], ["O", "4f", 0.3475, 0.5393, 0.1064]], "relaxed_in": "r²SCAN", "starting_structure": "a measured one from the Crystallography Open Database"}, "values": {"sites": {"Ba": {"Vzz_1e21_V_per_m2": 5.32, "asymmetry": 0.85, "isotope": "137Ba", "quadrupole_coupling_size_MHz": 30.4, "highest_NQR_line_MHz": 16.9}, "Ca": {"Vzz_1e21_V_per_m2": 0.99, "asymmetry": 0.35, "isotope": "43Ca", "quadrupole_coupling_size_MHz": 0.982, "highest_NQR_line_MHz": 0.208}, "C1": {"Vzz_1e21_V_per_m2": 3.03, "asymmetry": 0.13}, "C2": {"Vzz_1e21_V_per_m2": 3.01, "asymmetry": 0.16}, "O1": {"Vzz_1e21_V_per_m2": -12.1, "asymmetry": 0.9, "Vzz_axis": "along b", "isotope": "17O", "quadrupole_coupling_size_MHz": 7.47, "highest_NQR_line_MHz": 2.01}, "O2": {"Vzz_1e21_V_per_m2": -12.2, "asymmetry": 0.89, "Vzz_axis": "along b", "isotope": "17O", "quadrupole_coupling_size_MHz": 7.56, "highest_NQR_line_MHz": 2.03}, "O3": {"Vzz_1e21_V_per_m2": 11.9, "asymmetry": 0.9, "Vzz_axis": "towards a neighbouring C", "isotope": "17O", "quadrupole_coupling_size_MHz": 7.34, "highest_NQR_line_MHz": 1.97}, "O4": {"Vzz_1e21_V_per_m2": 12.0, "asymmetry": 0.85, "Vzz_axis": "towards a neighbouring C", "isotope": "17O", "quadrupole_coupling_size_MHz": 7.43, "highest_NQR_line_MHz": 2.01}}}, "ground_state": {"method": "r²SCAN", "program": "dft", "energy_above_hull_meV_per_atom": 0, "magnetic_order": "none"}, "notes_on_the_results": {"notes": ["By Löwdin's projections, O1's p orbital along the axis of Vzz holds 1.80 electrons, and the two across it 1.52 each on average; O2's p orbital along the axis of Vzz holds 1.81 electrons, and the two across it 1.53 each on average; O4's p orbital along the axis of Vzz holds 1.43 electrons, and the two across it 1.73 each on average. These counts move charge from anions to cations, so they compare only between sites with like neighbours, and to about 0.03 electron. They can explain a change of tens of percent in a gradient, but no smaller one.", "Where the asymmetry is near 1, Vzz's sign and axis say little."]}, "run_times": {"this_property": ["r²SCAN single point with electric field gradients (20 atoms, 150 k-points): 4 s on 16 vCPUs (AMD EPYC).", "r²SCAN single point (20 atoms, 150 k-points): 12 s on 16 vCPUs (Intel Xeon).", "Together these used 4.3 vCPU-minutes."]}}